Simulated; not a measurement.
{"formula": "Ru2MnSn", "space_group": "Fm-3m", "property": "magnetic ground state among collinear orders", "method": {"name": "r²SCAN", "program": "dft", "known_error": "On metals of V to Ni other than oxides and halides in our tests, it told rightly whether a magnet has a net moment or is an antiferromagnet in 82 of 96, made strong magnets' net moments 14% too large on average, and gave moments to 13 of 22 that have no magnetic order."}, "notes": ["The moments are spins alone, and a site's is that within a sphere whose radius is about 0.4 of its atom's shortest bond.", "The values with spin–orbit coupling rest on a further run, with no atom moved and the spins started along c. All the others leave it out.", "r²SCAN can give a metal moments that are too large, or that the real one lacks, and can choose the wrong order."], "caution": "Some of these results are doubtful; see the notes after them.", "structure": {"cell": {"a": 6.206}, "sites": [["Ru", "8c", 0.25, 0.25, 0.25], ["Mn", "4a", 0, 0, 0], ["Sn", "4b", 0.5, 0.5, 0.5]], "relaxed_in": "r²SCAN", "starting_structure": "a calculated one from the Materials Cloud three-dimensional crystals database, as copied in the data set Massive Atomic Diversity"}, "values": {"magnetic_order": "antiferromagnetic", "kind_of_order_is_decided_in_this_method": true, "net_moment_μB_per_formula_unit": 0.0, "site_moments_μB": {"Ru": [0.09, -0.09], "Mn": [3.63, -3.63]}, "with_spin_orbit": {"sizes_of_spin_moments_μB": {"Mn": 3.63}}, "without_it_on_the_same_k_points": {"sizes_of_spin_moments_μB": {"Mn": 3.63}}, "list_of_orders": [{"order": "the ground state's order (spins opposed in half of the Mn–Mn pairs at 4.39 Å and all at 6.20 Å)", "energy_meV_per_magnetic_atom": -105}, {"order": "spins opposed in 2/3 of the Mn–Mn pairs at 4.39 Å and none at 6.20 Å", "energy_meV_per_magnetic_atom": -2.1}, {"order": "parallel spins", "energy_meV_per_magnetic_atom": 0}, {"order": "spins opposed in 2/3 of the Mn–Mn pairs at 4.39 Å and 1/3 at 6.20 Å", "energy_meV_per_magnetic_atom": 8.5}]}, "ground_state": {"method": "r²SCAN", "program": "dft", "energy_above_hull_meV_per_atom": 0}, "notes_on_the_results": {"notes": ["By their coarse meshes of k-points, the list's energies can be several meV off.", "Spins are opposed in half of the Mn–Mn pairs at 4.39 Å and in all at 6.21 Å. The spins form alternating (111) layers, 3.6 Å apart.", "This is the lowest state found from four collinear starts. The list's distances and energies, per Mn, are from rougher runs with fewer k-points, on the structure relaxed from parallel spins. With the two compared states relaxed and with the full k-points, this state lies 108 meV per Mn below parallel spins."]}}